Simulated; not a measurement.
{"formula": "CaBiO2Cl", "space_group": "P2_1/m", "property": "phonon spectrum", "method": {"name": "harmonic phonons by finite displacements in r²SCAN", "program": "The DFT code for the forces and phonopy 4.13 for the interpolation, with our own scripts for the force constants and sums", "known_error": "In our tests of r²SCAN on insulators without moments, the highest optical frequency at Γ, without any longitudinal shift, was typically 1.3% from the measured one (91 crystals) and the entropy at 298 K 1.2% (62), with nine in ten within about 6 and 4%, but one soft polar mode was 30% too low."}, "notes": ["The force constants are from frozen waves at 10 distinct wavevectors, on a superlattice that is at least 15 Å across.", "The LO–TO splitting is from Born charges and ε∞ found by perturbation theory with r²SCAN.", "The optical frequencies at Γ are without the shift of the longitudinal modes.", "The sums over the modes are given whether or not the crystal survives to each temperature, and leave out anharmonicity and thermal expansion.", "An instability between the calculated wavevectors could be missed, as could a weak one to a uniform strain.", "The Debye temperature is that of a Debye spectrum with the same mean frequency, and can lie far from the usual one, which rests on the sound waves.", "The dispersion's lines are in the reciprocal axes of the conventional cell, and run from Γ up to the wave that doubles the primitive cell. A point with * is interpolated, which is least sure for the lowest branches, and can make a real mode imaginary. At ζ = 0 the longitudinal modes have their shift for that direction.", "Wavevectors q are in the reciprocal axes of the conventional cell.", "The vibrations are calculated without spin–orbit coupling, which can shift them with such heavy atoms.", "The remaining notes are on the crystal's structure and ground state.", "With spin–orbit coupling a gap in r²SCAN is usually too narrow, so it needn't be nearer the real one than the gap without."], "structure": {"cell": {"a": 6.432, "b": 4.106, "c": 7.758, "beta": 104.89}, "sites": [["Ca", "2e", 0.1727, 0.25, 0.4219], ["Bi", "2e", 0.1769, 0.25, 0.9076], ["O", "2e", 0.9725, 0.25, 0.098], ["O", "2e", 0.9906, 0.25, 0.6454], ["Cl", "2e", 0.5593, 0.25, 0.3187]], "relaxed_in": "r²SCAN", "starting_structure": "a calculated one from the Materials Project"}, "values": {"has_imaginary_modes": false, "highest_frequency_cm-1": 621, "optical_frequencies_at_gamma_cm-1": [70, 80, 86, 87, 95, 111, 130, 131, 135, 173, 188, 192, 200, 222, 264, 275, 277, 305, 321, 389, 403, 421, 442, 475, 520, 560, 592], "highest_longitudinal_frequency_at_gamma_cm-1": 621, "frequencies_at_zone_boundary_cm-1": {"q = (1/2, 0, 0)": [19, 33, 49, 71, 79, 86, 95, 107, 129, 130, 133, 138, 153, 183, 189, 213, 214, 272, 284, 291, 305, 322, 403, 410, 422, 445, 475, 520, 592, 597], "q = (1/2, 0, 1/2)": [36, 45, 63, 71, 71, 73, 96, 104, 129, 135, 136, 146, 152, 182, 183, 188, 238, 263, 275, 277, 307, 357, 392, 401, 429, 475, 507, 520, 561, 592], "q = (0, 0, 1/2)": [37, 47, 51, 62, 77, 83, 91, 96, 121, 136, 141, 154, 172, 183, 184, 197, 234, 264, 272, 290, 307, 359, 373, 392, 429, 475, 497, 520, 602, 606], "q = (1/2, 1/2, 1/2)": [70, 70, 84, 84, 98, 98, 126, 126, 132, 132, 147, 147, 180, 180, 202, 202, 236, 236, 288, 288, 309, 309, 354, 354, 444, 444, 520, 520, 590, 590], "q = (1/2, 1/2, 0)": [72, 72, 90, 90, 102, 102, 123, 123, 133, 133, 139, 139, 187, 187, 199, 199, 238, 238, 283, 283, 290, 290, 373, 373, 458, 458, 507, 507, 591, 591], "q = (0, 1/2, 1/2)": [73, 73, 91, 91, 99, 99, 129, 129, 143, 143, 150, 150, 179, 179, 200, 200, 238, 238, 273, 273, 307, 307, 354, 354, 446, 446, 524, 524, 593, 593], "q = (0, 1/2, 0)": [74, 74, 82, 82, 104, 104, 128, 128, 136, 136, 152, 152, 182, 182, 201, 201, 236, 236, 273, 273, 288, 288, 372, 372, 464, 464, 508, 508, 589, 589]}, "dispersion_cm-1": {"(ζ, 0, 0)": {"ζ = 0": [0, 0, 0, 70, 80, 86, 89, 95, 113, 129, 131, 135, 173, 188, 200, 221, 228, 264, 277, 280, 305, 321, 403, 410, 421, 445, 475, 520, 592, 597], "ζ = 1/4*": [7, 23, 37, 71, 79, 85, 95, 101, 113, 129, 132, 135, 173, 188, 194, 207, 222, 271, 283, 284, 305, 321, 403, 410, 421, 445, 475, 520, 592, 598], "ζ = 1/2": [19, 33, 49, 71, 79, 86, 95, 107, 129, 130, 133, 138, 153, 183, 189, 213, 214, 272, 284, 291, 305, 322, 403, 410, 422, 445, 475, 520, 592, 597]}, "(0, ζ, 0)": {"ζ = 0": [0, 0, 0, 80, 86, 87, 90, 95, 111, 130, 131, 135, 173, 188, 192, 200, 222, 264, 275, 277, 321, 389, 403, 419, 442, 475, 516, 520, 560, 592], "ζ = 1/4*": [32, 56, 65, 90, 92, 95, 104, 114, 124, 129, 134, 171, 179, 189, 191, 198, 236, 243, 261, 267, 310, 323, 383, 414, 452, 471, 510, 515, 586, 590], "ζ = 1/2": [74, 74, 82, 82, 104, 104, 128, 128, 136, 136, 152, 152, 182, 182, 201, 201, 236, 236, 273, 273, 288, 288, 372, 372, 464, 464, 508, 508, 589, 589]}, "(0, 0, ζ)": {"ζ = 0": [0, 0, 0, 70, 80, 86, 91, 95, 125, 129, 131, 135, 173, 188, 195, 200, 245, 264, 277, 302, 305, 321, 391, 403, 421, 475, 496, 520, 592, 614], "ζ = 1/4*": [20, 30, 45, 68, 71, 78, 96, 100, 121, 133, 138, 141, 172, 186, 192, 197, 239, 264, 276, 291, 306, 340, 385, 397, 426, 475, 496, 520, 596, 611], "ζ = 1/2": [37, 47, 51, 62, 77, 83, 91, 96, 121, 136, 141, 154, 172, 183, 184, 197, 234, 264, 272, 290, 307, 359, 373, 392, 429, 475, 497, 520, 602, 606]}}, "density_of_states": {"bin_width_cm-1": 40, "percent_of_modes": [2, 9, 13, 15, 11, 6, 9, 5, 3, 4, 4, 6, 3, 2, 6, 0]}, "mean_frequency_cm-1": 250, "mean_frequency_by_element_cm-1": {"Ca": 210, "Bi": 114, "O": 398, "Cl": 129}, "debye_temperature_of_the_mean_frequency_K": 479, "widest_gap_cm-1": 0, "zero_point_energy_meV_per_atom": 46.5, "vibrational_free_energy_meV_per_atom": {"50 K": 46, "100 K": 43, "200 K": 27, "298 K": 2, "600 K": -114, "1000 K": -325}, "vibrational_entropy_J_per_K_mol_atoms": {"50 K": 3.3, "100 K": 9.4, "200 K": 20.2, "298 K": 28.2, "600 K": 44.2, "1000 K": 56.7}, "isochoric_heat_capacity_J_per_K_mol_atoms": {"50 K": 5.9, "100 K": 12.1, "200 K": 18.7, "298 K": 21.5, "600 K": 23.9, "1000 K": 24.6}, "isochoric_specific_heat_at_298_K_J_per_g_K": 0.339, "mean_on_site_force_constant_N_per_m": {"Ca": 118, "Bi": 259, "O": 167, "Cl": 40}, "rms_displacement_along_one_axis_at_298_K_Å": {"Ca": 0.1, "Bi": 0.096, "O": 0.105, "Cl": 0.138}, "rms_displacement_along_one_axis_at_0_K_Å": {"Ca": 0.049, "Bi": 0.033, "O": 0.059, "Cl": 0.064}, "rms_displacement_by_axis_at_298_K_Å": {"Ca": {"a": 0.102, "b": 0.098, "c": 0.095}, "Bi": {"a": 0.102, "b": 0.1, "c": 0.085}, "O": {"a": 0.122, "b": 0.095, "c": 0.092}, "Cl": {"a": 0.114, "b": 0.163, "c": 0.127}}}, "ground_state": {"method": "r²SCAN", "program": "dft", "energy_above_hull_meV_per_atom": 0, "magnetic_order": "none"}, "notes_on_the_results": {"notes": ["The zone's boundary is listed only where a wave doubles the cell. The softest mode there has 76% of its kinetic energy on Bi and 11% on Ca, and moves the atoms mostly along b.", "The spectrum has no gap wider than 6 cm⁻¹.", "The remaining notes are on the crystal's structure and ground state.", "Without spin–orbit coupling, a wide gap in r²SCAN of an oxide of Bi is typically within about 10% of the measured edge of absorption."]}, "run_times": {"this_property": ["r²SCAN single point, 83 runs: from 13 s (10 atoms, 64 k-points) to 34 s (20 atoms, 32 k-points) on 4 vCPUs (AMD EPYC), summing to 37 min.", "r²SCAN single point, 30 runs (40 atoms, 16 k-points): 16 to 25 s each on 16 vCPUs (AMD EPYC), summing to 10 min.", "r²SCAN DFPT permittivity and Born charges with their ground state (10 atoms, 50 k-points, further k-points of its own for the field's response): 11 s on 16 vCPUs (AMD EPYC).", "phonopy, phonon spectrum and thermal properties from given force constants (10 atoms): 3 s on 4 vCPUs (AMD EPYC).", "phonopy, phonon density of states from given force constants (10 atoms): 3 s on 4 vCPUs (AMD EPYC).", "phonopy, phonon dispersion from given force constants (10 atoms): 2 s on 4 vCPUs (AMD EPYC).", "Together these used 5.2 vCPU-hours."]}}